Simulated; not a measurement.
{"formula": "Ba2LaSnS5", "space_group": "Cmc2_1", "property": "Seebeck coefficient against doping and temperature", "of": {"carriers": "holes"}, "method": {"name": "Boltzmann equation at a constant relaxation time, on HSE06's bands with spin–orbit coupling, as our own script fitted them to its levels and r²SCAN's", "program": "The DFT code and BoltzTraP2 26.3.1", "known_error": "In our tests on five undoped semimetals at 300 K, it had the wrong sign in two, and missed the measured coefficients by 8 to 79 μV/K, while it gave another, Fe₂VAl, a false gap of about 1 eV. In later tests with the DFT code on ScAs and WSi₂, whose bands overlap by over 1 eV, it had the right signs, and missed their small coefficients by up to 7 μV/K. Our only test on a doped crystal whose bands overlap by over 0.1 eV in r²SCAN was Cu₃SbSe₄, which is really a semiconductor, and there it missed measured coefficients by up to 370 μV/K. Our checks add no k-points between the lines that a note describes, so a value can occasionally be off by several times what they show, above all where many bands cross near an edge, as in a supercell."}, "notes": ["Each mass is that of one parabolic band with as many holes and the same conductivity or Seebeck coefficient. Those are of the holes alone, and count the undoped crystal's own among them. The Seebeck mass is null where no such band was found.", "While one sign of carrier conducts, the coefficient depends on how the relaxation time changes with energy, and not on its length. The second set of values has scattering in proportion to the density of states, which in doped crystals missed measurements by more, nearly always falling short, and sometimes had the wrong sign. Among undoped semimetals it had the measured sign in CoSi, NbP, NbAs, TaAs and ScAs, but on r²SCAN's bands not in Fe₂VAl.", "The highest power factor is sought among the dopings of 10¹⁷ to 10²¹ per cm³ that give the coefficient the carriers' own sign, and leave the Fermi level within 0.5 eV of the overlap.", "Doping only moves the Fermi level in the static crystal's bands, which is crude at 10²¹ per cm³. Phonon drag and polarons are left out, and whether the crystal can be so doped or so heated isn't calculated."], "caution": "Some of these results are doubtful; see the notes after them.", "values": {"net_doping_per_cm3": [1e+18, 1e+19, 1e+20, 1e+21], "seebeck_coefficient_microvolt_per_K": {"300 K": [2, 2, 1, -2], "600 K": [3, 3, 2, -4], "900 K": [4, 4, 3, -5]}, "seebeck_coefficient_with_scattering_by_density_of_states_microvolt_per_K": {"300 K": [3, 3, 2, -4], "600 K": [6, 6, 4, -8], "900 K": [9, 9, 6, -12]}, "seebeck_coefficient_by_axis_microvolt_per_K": {"a": {"300 K": [1, 1, 1, -2], "600 K": [3, 3, 2, -4], "900 K": [4, 3, 3, -6]}, "b": {"300 K": [null, null, null, null], "600 K": [null, null, null, null], "900 K": [null, null, null, null]}, "c": {"300 K": [null, null, null, null], "600 K": [null, null, null, null], "900 K": [null, null, null, null]}}, "conductivity_over_relaxation_time_1e18_per_ohm_m_s": {"300 K": [99, 99, 100, 96], "600 K": [99, 99, 100, 96], "900 K": [99, 99, 100, 96]}, "conductivity_over_relaxation_time_by_axis_1e18_per_ohm_m_s": {"a": {"300 K": [300, 300, 300, 280], "600 K": [290, 290, 300, 280], "900 K": [290, 290, 300, 280]}, "b": {"300 K": [null, null, null, null], "600 K": [null, null, null, null], "900 K": [null, null, null, null]}, "c": {"300 K": [null, null, null, null], "600 K": [null, null, null, null], "900 K": [null, null, null, null]}}, "undoped_seebeck_coefficient_microvolt_per_K": {"300 K": 2, "600 K": 3, "900 K": 4}, "undoped_seebeck_coefficient_with_scattering_by_density_of_states_microvolt_per_K": {"300 K": 3, "600 K": 6, "900 K": 9}, "undoped_seebeck_coefficient_by_axis_microvolt_per_K": {"a": {"300 K": 1, "600 K": 3, "900 K": 4}, "b": {"300 K": null, "600 K": null, "900 K": null}, "c": {"300 K": null, "600 K": null, "900 K": null}}, "undoped_conductivity_over_relaxation_time_1e18_per_ohm_m_s": {"300 K": 99, "600 K": 99, "900 K": 99}, "undoped_conductivity_over_relaxation_time_by_axis_1e18_per_ohm_m_s": {"a": {"300 K": 300, "600 K": 290, "900 K": 290}, "b": {"300 K": null, "600 K": null, "900 K": null}, "c": {"300 K": null, "600 K": null, "900 K": null}}, "undoped_carriers_of_each_sign_per_cm3": {"300 K": 1.9e+21, "600 K": 1.9e+21, "900 K": 1.9e+21}, "fermi_level_below_the_valence_band_top_eV": {"300 K": [1.2, 1.21, 1.26, 1.81], "600 K": [1.2, 1.21, 1.26, 1.81], "900 K": [1.21, 1.21, 1.26, 1.81]}, "conductivity_mass_in_electron_masses": {"300 K": [0.97, 0.97, 0.99, 1.3], "600 K": [0.97, 0.97, 0.99, 1.3], "900 K": [0.98, 0.98, 1.0, 1.3]}, "seebeck_mass_in_electron_masses": {"300 K": [null, null, null, null], "600 K": [null, null, null, null], "900 K": [null, null, null, null]}, "highest_power_factor_over_relaxation_time_1e10_W_per_m_K2_s": {"300 K": null, "600 K": null, "900 K": null}, "doping_at_that_power_factor_per_cm3": {"300 K": null, "600 K": null, "900 K": null}, "seebeck_coefficient_at_that_power_factor_microvolt_per_K": {"300 K": null, "600 K": null, "900 K": null}, "overlap_of_these_bands_eV": 2.8}, "structure": {"cell": {"a": 4.508, "b": 17.993, "c": 12.454}, "sites": [["Ba", "4a", 0, 0.1125, 0], ["Ba", "4a", 0, 0.128, 0.3709], ["La", "4a", 0, 0.2121, 0.668], ["Sn", "4a", 0, 0.4561, 0.2331], ["S", "4a", 0, 0.0448, 0.6473], ["S", "4a", 0, 0.2898, 0.0215], ["S", "4a", 0, 0.3198, 0.3167], ["S", "4a", 0, 0.365, 0.6831], ["S", "4a", 0, 0.4952, 0.9155]], "relaxed_in": "r²SCAN+rVV10", "starting_structure": "a calculated one from the Alexandria database"}, "ground_state": {"method": "r²SCAN+rVV10", "program": "dft", "energy_above_hull_meV_per_atom": 56, "magnetic_order": "none"}, "notes_on_the_results": {"notes": ["The bands are r²SCAN's, corrected by a fit to HSE06's own levels at 36 k-points. Near the edges the fit misses a point that is left out of it by about 2 meV, on average.", "The bands have an overlap of 2.80 eV, against an overlap of 2.40 eV in r²SCAN with spin–orbit coupling. A narrow gap or an overlap can change much with the method, and these results with it. HSE06 was made self-consistent on a thin k-mesh, which can widen a narrow gap by about 0.05 eV. HSE06 places f bands only roughly, so these results would be unreliable if the narrow f bands of La lay near a band edge, which this calculation doesn't tell.", "The sums count the calculated bands' states within 1.2 eV of the band edges, with BoltzTraP2's limit on the Fermi function's argument (fd._FD_XMAX) set to 60. For the second set, our script finds the mean squared velocity at each energy in bins of 0.005 meV, on up to eight randomly shifted k-meshes.", "BoltzTraP2 interpolated the bands from 3,027 k-points that symmetry leaves distinct, and misses further points in and around the overlap by about 2 meV. The crystal's lattice planes lie up to 12.5 Å apart, so each k-point near a band edge was put on a line of 16 across the zone, at right angles to those planes. As a check, the sums were repeated with lines of half as many, and with a Fourier series that is smoother from one line to the next, and on a coarser mesh of the interpolated bands, each time with other random shifts. That changes the given tables of Seebeck coefficients and conductivities by 5% or less, with a coefficient's size taken as at least 86 μV/K and at most 500. Any that it changes by over 5%, or doesn't give, is null, as is an axis's coefficient wherever its conductivity is. So is any mass or power factor that rests on one, or itself changes by over 10%, or whose best doping isn't settled. The values along an axis are null wherever it conducts under 2% as well as the best, since the fit's errors of a few meV can exceed the bands' own dispersion along it.", "If the real crystal has a gap, even HSE06 may leave it too narrow or closed, since the structure was relaxed without one, which can move the bonds that set it.", "The undoped crystal's own electrons and holes change the coefficient by 10 μV/K or more up to 10²¹ per cm³ at 300 K, up to 10²¹ at 600 K and up to 10²¹ at 900 K, and the second set's often at heavier doping and lower temperature too. Those values, of which some even have their sign reversed, hang on the overlap, and on giving electrons and holes the same relaxation time.", "The undoped values hang on the overlap, and the coefficient above all on the assumption that electrons and holes have the same relaxation time.", "The values without an axis are for grains of all orientations side by side. It can conduct under 5% as well along b and along c as it does at best, so the coefficient there is of little use, and a few carriers of the other sign can set it."]}, "run_times": {"this_property": ["r²SCAN single point (18 atoms, 24 k-points): 23 s on 4 vCPUs (AMD EPYC).", "r²SCAN single point (18 atoms, 180 k-points): 25 s on 16 vCPUs (AMD EPYC).", "r²SCAN single point with band energies (18 atoms, 120 k-points, bands at 99 k-points): 43 s on 16 vCPUs (AMD EPYC).", "r²SCAN+SOC single point with band energies, 12 runs (18 atoms, 120 k-points): from 49 s (bands at 12 k-points) to 6.1 min (bands at 85 k-points) on 16 vCPUs (Intel Xeon), summing to 41 min.", "Gaussian-process model of a hybrid's correction to the bands, 3 runs: 1 s each on 4 vCPUs (Intel Xeon), summing to 3 s.", "HSE06+SOC single point with band energies, 3 runs (18 atoms, 10 k-points, light settings): from 4.3 min to 5.7 min (both of those: bands at 9 k-points) on 32 vCPUs (Intel Xeon), summing to 15 min.", "r²SCAN+SOC single point with band energies, 28 runs (18 atoms, 120 k-points): from 1.8 min to 18 min (both of those: bands at 85 k-points) on 16 vCPUs (Intel Xeon), summing to 2.7 h.", "BoltzTraP2, band interpolation and Boltzmann transport, 4 runs (18 atoms, 60 bands): from 1.8 min to 3.8 min (both of those: 3,027 irreducible k-points) on 4 vCPUs (AMD EPYC), summing to 10 min.", "Together these used 63 vCPU-hours."]}}